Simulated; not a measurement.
{"formula": "Ca2YAl", "space_group": "P4mm", "property": "plasma frequency and Fermi velocity", "method": {"name": "r²SCAN", "program": "The DFT code and BoltzTraP2 26.3.1", "known_error": "In our tests on 28 metals, its plasma frequencies missed the measured ones by 13% in the median and were mostly too high, most of all in the magnets Fe and FeSn, at 1.7 and 2.6 times the measured."}, "notes": ["BoltzTraP2 interpolated the bands from 385 irreducible k-points. The sums over the Fermi surface are at 300 K, without spin–orbit coupling. The plasma frequency is Drude's, unscreened. All electrons are taken to have one mean free path λ, which isn't calculated. Correlations that make electrons heavier are left out."], "values": {"plasma_frequency_eV": 2.65, "rms_fermi_velocity_1e5_m_per_s": 3.7, "resistivity_times_mean_free_path_1e-16_ohm_m2": 28.5, "lowest_plasma_frequency_eV": 2.44, "highest_plasma_frequency_eV": 3.01, "resistivity_times_mean_free_path_along_best_axis_1e-16_ohm_m2": 22.1, "resistivity_times_mean_free_path_along_worst_axis_1e-16_ohm_m2": 33.4}, "structure": {"cell": {"a": 3.652, "c": 9.67}, "sites": [["Ca", "1a", 0, 0, 0], ["Ca", "1b", 0.5, 0.5, 0.3236], ["Y", "1a", 0, 0, 0.6208], ["Al", "1b", 0.5, 0.5, 0.7986]], "relaxed_in": "r²SCAN", "starting_structure": "a calculated one from the Alexandria database"}, "ground_state": {"method": "r²SCAN", "program": "dft", "energy_above_hull_meV_per_atom": 95, "magnetic_order": "none"}, "notes_on_the_results": {"notes": ["The plasma frequency is 2.44 eV in the ab plane and 3.01 along c, with a root mean square of 2.65. On their own k-mesh, these sums have 0.63 states per eV and atom at the Fermi level.", "The resistivity times λ is 33.4 × 10⁻¹⁶ Ω m² in the ab plane and 22.1 along c, with a harmonic mean of 28.5."]}, "run_times": {"this_property": ["r²SCAN single point with band energies, 5 runs (4 atoms, 324 k-points): from 6 s (bands at 72 k-points) to 21 s (bands at 320 k-points) on 4 vCPUs, summing to 55 s.", "BoltzTraP2, band interpolation and Boltzmann transport, 3 runs (4 atoms, 4 bands): from 3 s (72 irreducible k-points) to 5 s (385 irreducible k-points) on 4 vCPUs, summing to 11 s.", "Together these used 4.4 vCPU-minutes."]}}